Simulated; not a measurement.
{"formula": "Hf2ZrIn", "space_group": "I4/mmm", "property": "plasma frequency and Fermi velocity", "method": {"name": "r²SCAN", "program": "The DFT code and BoltzTraP2 26.3.1", "known_error": "In our tests on 28 metals, its plasma frequencies missed the measured ones by 13% in the median and were mostly too high, most of all in the magnets Fe and FeSn, at 1.7 and 2.6 times the measured."}, "notes": ["BoltzTraP2 interpolated the bands from 210 irreducible k-points. The sums over the Fermi surface are at 300 K, without spin–orbit coupling. The plasma frequency is Drude's, unscreened. All electrons are taken to have one mean free path λ, which isn't calculated. Correlations that make electrons heavier are left out."], "structure": {"cell": {"a": 4.326, "c": 9.425}, "sites": [["Hf", "4d", 0, 0.5, 0.25], ["Zr", "2a", 0, 0, 0], ["In", "2b", 0, 0, 0.5]], "relaxed_in": "r²SCAN", "starting_structure": "a calculated one from the Alexandria database"}, "values": {"plasma_frequency_eV": 3.52, "rms_fermi_velocity_1e5_m_per_s": 3.49, "resistivity_times_mean_free_path_1e-16_ohm_m2": 15.3, "lowest_plasma_frequency_eV": 2.0, "highest_plasma_frequency_eV": 4.07, "resistivity_times_mean_free_path_along_best_axis_1e-16_ohm_m2": 11.5, "resistivity_times_mean_free_path_along_worst_axis_1e-16_ohm_m2": 45.2}, "ground_state": {"method": "r²SCAN", "program": "dft", "energy_above_hull_meV_per_atom": 16, "magnetic_order": "none"}, "notes_on_the_results": {"notes": ["The plasma frequency is 4.07 eV in the ab plane and 2.00 along c, with a root mean square of 3.52. On their own k-mesh, these sums have 0.86 states per eV and atom at the Fermi level.", "The resistivity times λ is 11.5 × 10⁻¹⁶ Ω m² in the ab plane and 45.2 along c, with a harmonic mean of 15.3.", "The remaining notes are on the crystal's structure and ground state.", "Another structure of this formula, one from OQMD in space group P4/mmm, lies 9 meV per atom below the crystal."]}, "run_times": {"this_property": ["r²SCAN single point with band energies, 3 runs (4 atoms, 600 k-points): from 11 s (bands at 89 k-points) to 20 s (bands at 320 k-points) on 4 vCPUs (AMD EPYC), summing to 47 s.", "BoltzTraP2, band interpolation and Boltzmann transport, 2 runs (4 atoms, 5 bands): 3 s (89 irreducible k-points) and 3 s (210 irreducible k-points) on 4 vCPUs (AMD EPYC).", "Together these used 3.5 vCPU-minutes."]}}